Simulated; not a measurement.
{"formula": "CaCuScS3", "space_group": "Cmcm", "property": "elastic stiffness", "method": {"name": "r²SCAN, from the stresses under strains of about 1% with the atoms relaxed, at 0 K", "program": "dft", "known_error": "In our tests of r²SCAN on semiconductors and insulators without moments, the bulk modulus was typically 6% from the measured one (167 crystals), and the shear modulus 4%, mostly too high (57)."}, "notes": ["The constants are the independent ones, in Voigt's notation, with x along a and y in the plane of a and b.", "The remaining notes are on the crystal's structure and ground state.", "r²SCAN puts Cu's and Ag's filled d levels too high, so such a compound's gap is typically 0.6 to 1.1 eV too narrow, and can close."], "values": {"bulk_modulus_GPa": null, "shear_modulus_GPa": null, "young_modulus_GPa": null, "poisson_ratio": null, "elastically_stable": false, "elastic_constants_GPa": {"C11": 165, "C12": 42.2, "C13": 32.9, "C22": 115, "C23": 35.0, "C33": 120, "C44": -5.2, "C55": 41.5, "C66": 48.7}, "density_g_per_cm3": 3.58}, "structure": {"cell": {"a": 3.741, "b": 12.475, "c": 9.744}, "sites": [["Ca", "4c", 0, 0.2469, 0.25], ["Cu", "4c", 0, 0.5247, 0.25], ["Sc", "4a", 0, 0, 0], ["S", "4c", 0, 0.9166, 0.25], ["S", "8f", 0, 0.364, 0.5645]], "relaxed_in": "r²SCAN", "starting_structure": "a calculated one, made by putting other elements into a structure from the Materials Project or the Crystallography Open Database and relaxing it with the learned potential PET-OMat"}, "ground_state": {"method": "r²SCAN", "program": "dft", "energy_above_hull_meV_per_atom": 2, "magnetic_order": "none"}, "notes_on_the_results": {"notes": ["The crystal is mechanically unstable, and has no moduli: the strain ε₄ lowers its energy."]}, "run_times": {"this_property": ["r²SCAN relaxation in a fixed cell for the elastic constants, 7 runs (12 atoms, 96 k-points): from 8 s (2 steps) to 17 s (4 steps) on 16 vCPUs (AMD EPYC), summing to 95 s."]}}